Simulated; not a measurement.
{"series": "O K edges: perfect cells of amorphous In–Zn oxide (In:Zn = 1:2)", "what_changes": "the cell, or the atom", "about": "These values are gathered from the members' own records, and the series may have further members that aren't given here. A pair of members is compared in the methods that have both. The methods disagree on it if two put it in opposite orders, each by more than any stated margin, and it's otherwise too close to tell if one is within that margin. Signs are counted likewise. A percentage is null where the mean size is within the margin. Agreement between methods doesn't show that they're right.", "quantities": [{"quantity": "the edge of an O drawn at random, in eV", "methods_and_checks": ["Plane-wave PAW DFT in VASP 6.6.1, with the potentials In_d, Ga_d_GW, Zn, O and H, at 450 eV, in a periodic amorphous cell of about 72 metal atoms, made self-consistent at the one k-point (¼, ¼, ¼). Each run begins with a rough one in PBEsol, which in a charged cell gives a BRMIX warning, as it starts from neutral atoms. Every run is a single point at a structure that r²SCAN relaxed in our DFT code, in a cell that a learned potential had quenched. The O K edge is the absorption of X-rays by one O's 1s electron, in the dipole approximation, as the mean of three polarisations. The cell is made self-consistent, without spin, with a whole 1s electron or half of one taken from that O and from the cell, in the meta-GGA r²SCAN or LAK. With that density held, the empty levels are found at four special k-points. A line's energy is its level, plus the cost in total energy of the whole hole in the same functional, plus one constant for each method, which puts crystalline ZnO's highest peak at 537.6 eV, the median of seven published spectra, which span 1.1 eV. Lines are Gaussians, 1 eV wide at half height, and there are no vibrations or excitations of a second electron. Everything is for 528 to 548 eV. The edge is where the cross-section first reaches 0.25 Mb, the mean energy is weighted by it, and a peak is a maximum that stands out by 3% of the highest. An initial-state shift is the depth of r²SCAN's 1s level with no hole, less the mean in the perfect cell. The O were drawn at random. In, Ga and Zn count as bonded to O within 2.65, 2.35 and 2.5 Å, and to H within 2.45, 2.2 and 2.25, and H to O within 1.3. At three sites in r²SCAN with a whole hole, a 3×3×3 mesh in place of the four k-points changed the cross-section by 1% on average, and moved the edge and peaks by at most 0.1 eV, though a faint peak can come or go. No larger cell was tried, and no second code has repeated a spectrum. Six measured peaks of crystalline β-Ga₂O₃, In₂O₃ and Mg(OH)₂ were compared with our nearest ones. On the scale that we had fixed beforehand, from the highest peaks of ZnO and MgO, r²SCAN's with a whole hole were 1.0 eV off on average, or 30% of the peaks' spacing, which misses our bar of 15%. That matched different peaks of MgO, so after seeing the spectra we set the scale here on ZnO alone. On it the miss is 0.5 eV (15%) with a whole hole in either functional, which is no fresh test. Half a hole does as well on the oxides, but gives no separate first peak in the hydroxide. The heights weren't checked, and we found no measured spectrum of a film like these or of a defect."], "members": [{"member": "cell 1, O 110 (InZn3)", "r²SCAN, whole hole": 532.01, "r²SCAN, half a hole": 531.86, "LAK, whole hole": 531.97}, {"member": "cell 1, O 122 (In2Zn2)", "r²SCAN, whole hole": 531.35, "r²SCAN, half a hole": 531.09, "LAK, whole hole": 531.3}, {"member": "cell 1, O 125 (In2Zn)", "r²SCAN, whole hole": 531.27, "r²SCAN, half a hole": 531.05, "LAK, whole hole": 531.24}, {"member": "cell 1, O 135 (InZn3)", "r²SCAN, whole hole": 531.43, "r²SCAN, half a hole": 531.16, "LAK, whole hole": 531.4}, {"member": "cell 1, O 138 (Zn4)", "r²SCAN, whole hole": 532.26, "r²SCAN, half a hole": 532.1, "LAK, whole hole": 532.21}, {"member": "cell 1, O 146 (In3Zn)", "r²SCAN, whole hole": 531.81, "r²SCAN, half a hole": 531.66, "LAK, whole hole": 531.79}, {"member": "cell 1, O 75 (In2Zn2)", "r²SCAN, whole hole": 531.79, "r²SCAN, half a hole": 531.57, "LAK, whole hole": 531.74}, {"member": "cell 1, O 83 (InZn2)", "r²SCAN, whole hole": 531.37, "r²SCAN, half a hole": 531.08, "LAK, whole hole": 531.29}, {"member": "cell 2, O 101 (InZn3)", "r²SCAN, whole hole": 532.3, "r²SCAN, half a hole": 532.26, "LAK, whole hole": 532.27}, {"member": "cell 2, O 108 (In4)", "r²SCAN, whole hole": 531.84, "r²SCAN, half a hole": 531.69, "LAK, whole hole": 531.81}, {"member": "cell 2, O 109 (In3Zn)", "r²SCAN, whole hole": 531.54, "r²SCAN, half a hole": 531.37, "LAK, whole hole": 531.51}, {"member": "cell 2, O 119 (In2Zn2)", "r²SCAN, whole hole": 531.68, "r²SCAN, half a hole": 531.55, "LAK, whole hole": 531.64}, {"member": "cell 2, O 120 (In3Zn)", "r²SCAN, whole hole": 531.6, "r²SCAN, half a hole": 531.38, "LAK, whole hole": 531.57}, {"member": "cell 2, O 149 (In3)", "r²SCAN, whole hole": 531.56, "r²SCAN, half a hole": 531.37, "LAK, whole hole": 531.54}, {"member": "cell 2, O 89 (InZn3)", "r²SCAN, whole hole": 532.12, "r²SCAN, half a hole": 531.94, "LAK, whole hole": 532.06}, {"member": "cell 2, O 93 (Zn4)", "r²SCAN, whole hole": 532.58, "r²SCAN, half a hole": 532.62, "LAK, whole hole": 532.45}, {"member": "cell 3, O 123 (In2Zn2)", "r²SCAN, whole hole": 531.78, "r²SCAN, half a hole": 531.59, "LAK, whole hole": 531.77}, {"member": "cell 3, O 124 (InZn3)", "r²SCAN, whole hole": 531.88, "r²SCAN, half a hole": 531.71, "LAK, whole hole": 531.83}, {"member": "cell 3, O 129 (In2Zn2)", "r²SCAN, whole hole": 531.57, "r²SCAN, half a hole": 531.37, "LAK, whole hole": 531.47}, {"member": "cell 3, O 147 (In2Zn2)", "r²SCAN, whole hole": 531.57, "r²SCAN, half a hole": 531.3, "LAK, whole hole": 531.44}, {"member": "cell 3, O 154 (In2Zn2)", "r²SCAN, whole hole": 531.68, "r²SCAN, half a hole": 531.4, "LAK, whole hole": 531.64}, {"member": "cell 3, O 77 (InZn3)", "r²SCAN, whole hole": 532.01, "r²SCAN, half a hole": 531.76, "LAK, whole hole": 531.91}, {"member": "cell 3, O 82 (InZn3)", "r²SCAN, whole hole": 532.29, "r²SCAN, half a hole": 532.09, "LAK, whole hole": 532.22}, {"member": "cell 3, O 86 (Zn4)", "r²SCAN, whole hole": 531.84, "r²SCAN, half a hole": 531.73, "LAK, whole hole": 531.75}, {"member": "cell 4, O 103 (InZn3)", "r²SCAN, whole hole": 531.9, "r²SCAN, half a hole": 531.64, "LAK, whole hole": 531.83}, {"member": "cell 4, O 106 (In3Zn2)", "r²SCAN, whole hole": 531.66, "r²SCAN, half a hole": 531.49, "LAK, whole hole": 531.63}, {"member": "cell 4, O 107 (InZn2)", "r²SCAN, whole hole": 531.55, "r²SCAN, half a hole": 531.3, "LAK, whole hole": 531.53}, {"member": "cell 4, O 114 (In2Zn2)", "r²SCAN, whole hole": 531.51, "r²SCAN, half a hole": 531.33, "LAK, whole hole": 531.47}, {"member": "cell 4, O 124 (InZn3)", "r²SCAN, whole hole": 531.59, "r²SCAN, half a hole": 531.31, "LAK, whole hole": 531.5}, {"member": "cell 4, O 135 (In3Zn)", "r²SCAN, whole hole": 531.72, "r²SCAN, half a hole": 531.49, "LAK, whole hole": 531.68}, {"member": "cell 4, O 87 (In2Zn2)", "r²SCAN, whole hole": 531.7, "r²SCAN, half a hole": 531.46, "LAK, whole hole": 531.68}, {"member": "cell 4, O 88 (In2Zn)", "r²SCAN, whole hole": 531.62, "r²SCAN, half a hole": 531.42, "LAK, whole hole": 531.61}, {"member": "cell 5, O 124 (In2Zn)", "r²SCAN, whole hole": 531.47, "r²SCAN, half a hole": 531.33, "LAK, whole hole": 531.43}, {"member": "cell 5, O 125 (InZn4)", "r²SCAN, whole hole": 531.85, "r²SCAN, half a hole": 531.6, "LAK, whole hole": 531.76}, {"member": "cell 5, O 131 (InZn3)", "r²SCAN, whole hole": 532.17, "r²SCAN, half a hole": 532.09, "LAK, whole hole": 532.16}, {"member": "cell 5, O 137 (In3Zn)", "r²SCAN, whole hole": 531.81, "r²SCAN, half a hole": 531.61, "LAK, whole hole": 531.83}, {"member": "cell 5, O 79 (In2Zn2)", "r²SCAN, whole hole": 531.8, "r²SCAN, half a hole": 531.71, "LAK, whole hole": 531.79}, {"member": "cell 5, O 84 (In2Zn)", "r²SCAN, whole hole": 531.05, "r²SCAN, half a hole": 530.75, "LAK, whole hole": 530.97}, {"member": "cell 5, O 92 (In2Zn2)", "r²SCAN, whole hole": 531.78, "r²SCAN, half a hole": 531.58, "LAK, whole hole": 531.77}, {"member": "cell 5, O 95 (InZn3)", "r²SCAN, whole hole": 531.43, "r²SCAN, half a hole": 531.18, "LAK, whole hole": 531.39}, {"member": "cell 6, O 109 (InZn3)", "r²SCAN, whole hole": 531.38, "r²SCAN, half a hole": 531.23, "LAK, whole hole": 531.36}, {"member": "cell 6, O 123 (InZn3)", "r²SCAN, whole hole": 532.05, "r²SCAN, half a hole": 531.87, "LAK, whole hole": 532.0}, {"member": "cell 6, O 126 (In2Zn2)", "r²SCAN, whole hole": 531.83, "r²SCAN, half a hole": 531.72, "LAK, whole hole": 531.78}, {"member": "cell 6, O 139 (In2Zn2)", "r²SCAN, whole hole": 531.4, "r²SCAN, half a hole": 531.07, "LAK, whole hole": 531.34}, {"member": "cell 6, O 72 (InZn3)", "r²SCAN, whole hole": 532.15, "r²SCAN, half a hole": 532.17, "LAK, whole hole": 532.13}, {"member": "cell 6, O 73 (In4)", "r²SCAN, whole hole": 531.3, "r²SCAN, half a hole": 531.08, "LAK, whole hole": 531.24}, {"member": "cell 6, O 81 (InZn3)", "r²SCAN, whole hole": 532.07, "r²SCAN, half a hole": 531.9, "LAK, whole hole": 532.0}, {"member": "cell 6, O 97 (In2Zn2)", "r²SCAN, whole hole": 531.77, "r²SCAN, half a hole": 531.52, "LAK, whole hole": 531.78}, {"member": "cell 7, O 100 (In3Zn)", "r²SCAN, whole hole": 531.45, "r²SCAN, half a hole": 531.23, "LAK, whole hole": 531.42}, {"member": "cell 7, O 112 (InZn3)", "r²SCAN, whole hole": 531.58, "r²SCAN, half a hole": 531.47, "LAK, whole hole": 531.51}, {"member": "cell 7, O 119 (In2Zn2)", "r²SCAN, whole hole": 532.13, "r²SCAN, half a hole": 531.96, "LAK, whole hole": 532.13}, {"member": "cell 7, O 121 (In2Zn2)", "r²SCAN, whole hole": 531.57, "r²SCAN, half a hole": 531.34, "LAK, whole hole": 531.52}, {"member": "cell 7, O 129 (InZn3)", "r²SCAN, whole hole": 531.92, "r²SCAN, half a hole": 531.68, "LAK, whole hole": 531.83}, {"member": "cell 7, O 72 (InZn3)", "r²SCAN, whole hole": 531.9, "r²SCAN, half a hole": 531.68, "LAK, whole hole": 531.83}, {"member": "cell 7, O 85 (InZn3)", "r²SCAN, whole hole": 532.05, "r²SCAN, half a hole": 531.9, "LAK, whole hole": 532.02}, {"member": "cell 7, O 87 (In2Zn2)", "r²SCAN, whole hole": 531.53, "r²SCAN, half a hole": 531.28, "LAK, whole hole": 531.49}], "agreement": {"margin": 0.1, "all methods": {"on_each_member's_sign": {"agree": 56, "disagree": 0}, "on_each_pair's_order": {"agree": 1167, "disagree": 0, "too_close_to_tell": 373}}, "r²SCAN, half a hole against r²SCAN, whole hole": {"on_each_member's_sign": {"agree": 56, "disagree": 0}, "on_each_pair's_order": {"agree": 1196, "disagree": 0, "too_close_to_tell": 344}, "mean_difference": -0.192, "mean_absolute_difference_as_percent_of_the_mean_size": 0.0, "mean_absolute_difference_in_changes_between_members_as_percent_of_their_mean_size": 23.3}, "LAK, whole hole against r²SCAN, whole hole": {"on_each_member's_sign": {"agree": 56, "disagree": 0}, "on_each_pair's_order": {"agree": 1204, "disagree": 0, "too_close_to_tell": 336}, "mean_difference": -0.0462, "mean_absolute_difference_as_percent_of_the_mean_size": 0.0, "mean_absolute_difference_in_changes_between_members_as_percent_of_their_mean_size": 10.4}}}, {"quantity": "the mean energy of an O drawn at random, in eV", "methods_and_checks": ["Plane-wave PAW DFT in VASP 6.6.1, with the potentials In_d, Ga_d_GW, Zn, O and H, at 450 eV, in a periodic amorphous cell of about 72 metal atoms, made self-consistent at the one k-point (¼, ¼, ¼). Each run begins with a rough one in PBEsol, which in a charged cell gives a BRMIX warning, as it starts from neutral atoms. Every run is a single point at a structure that r²SCAN relaxed in our DFT code, in a cell that a learned potential had quenched. The O K edge is the absorption of X-rays by one O's 1s electron, in the dipole approximation, as the mean of three polarisations. The cell is made self-consistent, without spin, with a whole 1s electron or half of one taken from that O and from the cell, in the meta-GGA r²SCAN or LAK. With that density held, the empty levels are found at four special k-points. A line's energy is its level, plus the cost in total energy of the whole hole in the same functional, plus one constant for each method, which puts crystalline ZnO's highest peak at 537.6 eV, the median of seven published spectra, which span 1.1 eV. Lines are Gaussians, 1 eV wide at half height, and there are no vibrations or excitations of a second electron. Everything is for 528 to 548 eV. The edge is where the cross-section first reaches 0.25 Mb, the mean energy is weighted by it, and a peak is a maximum that stands out by 3% of the highest. An initial-state shift is the depth of r²SCAN's 1s level with no hole, less the mean in the perfect cell. The O were drawn at random. In, Ga and Zn count as bonded to O within 2.65, 2.35 and 2.5 Å, and to H within 2.45, 2.2 and 2.25, and H to O within 1.3. At three sites in r²SCAN with a whole hole, a 3×3×3 mesh in place of the four k-points changed the cross-section by 1% on average, and moved the edge and peaks by at most 0.1 eV, though a faint peak can come or go. No larger cell was tried, and no second code has repeated a spectrum. Six measured peaks of crystalline β-Ga₂O₃, In₂O₃ and Mg(OH)₂ were compared with our nearest ones. On the scale that we had fixed beforehand, from the highest peaks of ZnO and MgO, r²SCAN's with a whole hole were 1.0 eV off on average, or 30% of the peaks' spacing, which misses our bar of 15%. That matched different peaks of MgO, so after seeing the spectra we set the scale here on ZnO alone. On it the miss is 0.5 eV (15%) with a whole hole in either functional, which is no fresh test. Half a hole does as well on the oxides, but gives no separate first peak in the hydroxide. The heights weren't checked, and we found no measured spectrum of a film like these or of a defect."], "members": [{"member": "cell 1, O 110 (InZn3)", "r²SCAN, whole hole": 538.62, "r²SCAN, half a hole": 538.83, "LAK, whole hole": 538.57}, {"member": "cell 1, O 122 (In2Zn2)", "r²SCAN, whole hole": 538.34, "r²SCAN, half a hole": 538.4, "LAK, whole hole": 538.31}, {"member": "cell 1, O 125 (In2Zn)", "r²SCAN, whole hole": 538.18, "r²SCAN, half a hole": 538.25, "LAK, whole hole": 538.15}, {"member": "cell 1, O 135 (InZn3)", "r²SCAN, whole hole": 537.83, "r²SCAN, half a hole": 537.9, "LAK, whole hole": 537.8}, {"member": "cell 1, O 138 (Zn4)", "r²SCAN, whole hole": 538.26, "r²SCAN, half a hole": 538.48, "LAK, whole hole": 538.19}, {"member": "cell 1, O 146 (In3Zn)", "r²SCAN, whole hole": 538.5, "r²SCAN, half a hole": 538.65, "LAK, whole hole": 538.48}, {"member": "cell 1, O 75 (In2Zn2)", "r²SCAN, whole hole": 538.49, "r²SCAN, half a hole": 538.61, "LAK, whole hole": 538.45}, {"member": "cell 1, O 83 (InZn2)", "r²SCAN, whole hole": 538.78, "r²SCAN, half a hole": 538.85, "LAK, whole hole": 538.72}, {"member": "cell 2, O 101 (InZn3)", "r²SCAN, whole hole": 538.43, "r²SCAN, half a hole": 538.6, "LAK, whole hole": 538.38}, {"member": "cell 2, O 108 (In4)", "r²SCAN, whole hole": 538.61, "r²SCAN, half a hole": 538.71, "LAK, whole hole": 538.59}, {"member": "cell 2, O 109 (In3Zn)", "r²SCAN, whole hole": 538.11, "r²SCAN, half a hole": 538.17, "LAK, whole hole": 538.12}, {"member": "cell 2, O 119 (In2Zn2)", "r²SCAN, whole hole": 538.26, "r²SCAN, half a hole": 538.39, "LAK, whole hole": 538.23}, {"member": "cell 2, O 120 (In3Zn)", "r²SCAN, whole hole": 538.15, "r²SCAN, half a hole": 538.26, "LAK, whole hole": 538.13}, {"member": "cell 2, O 149 (In3)", "r²SCAN, whole hole": 538.19, "r²SCAN, half a hole": 538.28, "LAK, whole hole": 538.16}, {"member": "cell 2, O 89 (InZn3)", "r²SCAN, whole hole": 538.66, "r²SCAN, half a hole": 538.93, "LAK, whole hole": 538.62}, {"member": "cell 2, O 93 (Zn4)", "r²SCAN, whole hole": 538.89, "r²SCAN, half a hole": 539.13, "LAK, whole hole": 538.81}, {"member": "cell 3, O 123 (In2Zn2)", "r²SCAN, whole hole": 538.7, "r²SCAN, half a hole": 538.85, "LAK, whole hole": 538.69}, {"member": "cell 3, O 124 (InZn3)", "r²SCAN, whole hole": 538.31, "r²SCAN, half a hole": 538.56, "LAK, whole hole": 538.28}, {"member": "cell 3, O 129 (In2Zn2)", "r²SCAN, whole hole": 538.67, "r²SCAN, half a hole": 538.81, "LAK, whole hole": 538.66}, {"member": "cell 3, O 147 (In2Zn2)", "r²SCAN, whole hole": 538.59, "r²SCAN, half a hole": 538.74, "LAK, whole hole": 538.54}, {"member": "cell 3, O 154 (In2Zn2)", "r²SCAN, whole hole": 538.46, "r²SCAN, half a hole": 538.52, "LAK, whole hole": 538.42}, {"member": "cell 3, O 77 (InZn3)", "r²SCAN, whole hole": 538.54, "r²SCAN, half a hole": 538.77, "LAK, whole hole": 538.49}, {"member": "cell 3, O 82 (InZn3)", "r²SCAN, whole hole": 538.75, "r²SCAN, half a hole": 538.9, "LAK, whole hole": 538.69}, {"member": "cell 3, O 86 (Zn4)", "r²SCAN, whole hole": 538.7, "r²SCAN, half a hole": 538.79, "LAK, whole hole": 538.65}, {"member": "cell 4, O 103 (InZn3)", "r²SCAN, whole hole": 538.13, "r²SCAN, half a hole": 538.35, "LAK, whole hole": 538.06}, {"member": "cell 4, O 106 (In3Zn2)", "r²SCAN, whole hole": 537.88, "r²SCAN, half a hole": 538.01, "LAK, whole hole": 537.85}, {"member": "cell 4, O 107 (InZn2)", "r²SCAN, whole hole": 538.35, "r²SCAN, half a hole": 538.54, "LAK, whole hole": 538.3}, {"member": "cell 4, O 114 (In2Zn2)", "r²SCAN, whole hole": 538.54, "r²SCAN, half a hole": 538.75, "LAK, whole hole": 538.5}, {"member": "cell 4, O 124 (InZn3)", "r²SCAN, whole hole": 538.39, "r²SCAN, half a hole": 538.56, "LAK, whole hole": 538.34}, {"member": "cell 4, O 135 (In3Zn)", "r²SCAN, whole hole": 538.54, "r²SCAN, half a hole": 538.64, "LAK, whole hole": 538.53}, {"member": "cell 4, O 87 (In2Zn2)", "r²SCAN, whole hole": 538.42, "r²SCAN, half a hole": 538.55, "LAK, whole hole": 538.41}, {"member": "cell 4, O 88 (In2Zn)", "r²SCAN, whole hole": 538.2, "r²SCAN, half a hole": 538.28, "LAK, whole hole": 538.18}, {"member": "cell 5, O 124 (In2Zn)", "r²SCAN, whole hole": 538.18, "r²SCAN, half a hole": 538.32, "LAK, whole hole": 538.14}, {"member": "cell 5, O 125 (InZn4)", "r²SCAN, whole hole": 538.59, "r²SCAN, half a hole": 538.75, "LAK, whole hole": 538.55}, {"member": "cell 5, O 131 (InZn3)", "r²SCAN, whole hole": 538.51, "r²SCAN, half a hole": 538.72, "LAK, whole hole": 538.48}, {"member": "cell 5, O 137 (In3Zn)", "r²SCAN, whole hole": 538.52, "r²SCAN, half a hole": 538.73, "LAK, whole hole": 538.52}, {"member": "cell 5, O 79 (In2Zn2)", "r²SCAN, whole hole": 538.64, "r²SCAN, half a hole": 538.9, "LAK, whole hole": 538.62}, {"member": "cell 5, O 84 (In2Zn)", "r²SCAN, whole hole": 538.22, "r²SCAN, half a hole": 538.2, "LAK, whole hole": 538.18}, {"member": "cell 5, O 92 (In2Zn2)", "r²SCAN, whole hole": 538.24, "r²SCAN, half a hole": 538.45, "LAK, whole hole": 538.21}, {"member": "cell 5, O 95 (InZn3)", "r²SCAN, whole hole": 538.19, "r²SCAN, half a hole": 538.33, "LAK, whole hole": 538.17}, {"member": "cell 6, O 109 (InZn3)", "r²SCAN, whole hole": 538.49, "r²SCAN, half a hole": 538.64, "LAK, whole hole": 538.43}, {"member": "cell 6, O 123 (InZn3)", "r²SCAN, whole hole": 538.24, "r²SCAN, half a hole": 538.44, "LAK, whole hole": 538.21}, {"member": "cell 6, O 126 (In2Zn2)", "r²SCAN, whole hole": 538.48, "r²SCAN, half a hole": 538.69, "LAK, whole hole": 538.44}, {"member": "cell 6, O 139 (In2Zn2)", "r²SCAN, whole hole": 538.23, "r²SCAN, half a hole": 538.39, "LAK, whole hole": 538.19}, {"member": "cell 6, O 72 (InZn3)", "r²SCAN, whole hole": 538.4, "r²SCAN, half a hole": 538.62, "LAK, whole hole": 538.36}, {"member": "cell 6, O 73 (In4)", "r²SCAN, whole hole": 538.09, "r²SCAN, half a hole": 538.14, "LAK, whole hole": 538.09}, {"member": "cell 6, O 81 (InZn3)", "r²SCAN, whole hole": 538.67, "r²SCAN, half a hole": 538.94, "LAK, whole hole": 538.61}, {"member": "cell 6, O 97 (In2Zn2)", "r²SCAN, whole hole": 538.42, "r²SCAN, half a hole": 538.66, "LAK, whole hole": 538.41}, {"member": "cell 7, O 100 (In3Zn)", "r²SCAN, whole hole": 538.55, "r²SCAN, half a hole": 538.68, "LAK, whole hole": 538.56}, {"member": "cell 7, O 112 (InZn3)", "r²SCAN, whole hole": 538.28, "r²SCAN, half a hole": 538.34, "LAK, whole hole": 538.23}, {"member": "cell 7, O 119 (In2Zn2)", "r²SCAN, whole hole": 538.69, "r²SCAN, half a hole": 538.86, "LAK, whole hole": 538.69}, {"member": "cell 7, O 121 (In2Zn2)", "r²SCAN, whole hole": 538.43, "r²SCAN, half a hole": 538.61, "LAK, whole hole": 538.41}, {"member": "cell 7, O 129 (InZn3)", "r²SCAN, whole hole": 538.46, "r²SCAN, half a hole": 538.69, "LAK, whole hole": 538.39}, {"member": "cell 7, O 72 (InZn3)", "r²SCAN, whole hole": 538.28, "r²SCAN, half a hole": 538.5, "LAK, whole hole": 538.24}, {"member": "cell 7, O 85 (InZn3)", "r²SCAN, whole hole": 538.05, "r²SCAN, half a hole": 538.25, "LAK, whole hole": 538.0}, {"member": "cell 7, O 87 (In2Zn2)", "r²SCAN, whole hole": 538.21, "r²SCAN, half a hole": 538.34, "LAK, whole hole": 538.19}], "agreement": {"margin": 0.1, "all methods": {"on_each_member's_sign": {"agree": 56, "disagree": 0}, "on_each_pair's_order": {"agree": 1027, "disagree": 1, "too_close_to_tell": 512}}, "r²SCAN, half a hole against r²SCAN, whole hole": {"on_each_member's_sign": {"agree": 56, "disagree": 0}, "on_each_pair's_order": {"agree": 1058, "disagree": 0, "too_close_to_tell": 482}, "mean_difference": 0.156, "mean_absolute_difference_as_percent_of_the_mean_size": 0.0, "mean_absolute_difference_in_changes_between_members_as_percent_of_their_mean_size": 29.2}, "LAK, whole hole against r²SCAN, whole hole": {"on_each_member's_sign": {"agree": 56, "disagree": 0}, "on_each_pair's_order": {"agree": 1111, "disagree": 0, "too_close_to_tell": 429}, "mean_difference": -0.0341, "mean_absolute_difference_as_percent_of_the_mean_size": 0.0, "mean_absolute_difference_in_changes_between_members_as_percent_of_their_mean_size": 9.0}}}]}